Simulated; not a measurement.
{"formula": "Bi2GeO5", "space_group": "Cmc2_1", "property": "point defect", "of": {"defect": "Sb on Ge's site"}, "method": {"name": "DD-RSH-CAM supercell at one k-point, with the atoms relaxed from where r²SCAN left them after a search in PBEsol, and corrected for its size, with r²SCAN's changes of energy in a larger supercell of 144 atoms", "program": "VASP 6.6.1, with our DFT code for the band gap and the permittivities, and pydefect 0.10.1 for the correction", "known_error": "Seventeen donors' levels were 0.19 eV from measured ones on average, but the six deeper than 0.1 eV were 0.4 off and the worst 1.7; those tests had no larger supercell and no relaxation in the hybrid."}, "notes": ["Charges from +1 to −1 were calculated, in a supercell of 64 atoms whose images lie 9.9 Å apart. There, at one mean-value k-point, away from Γ, VASP relaxed twelve defect structures with PBEsol, and then, with r²SCAN, the best at each charge that the defect held. A relaxation stops, often at its first step in the second functional, once it is predicted to gain under 4 meV more in the first or 8 meV in the second, and that gain is counted. One that runs out of steps may have up to 50 meV left. The size correction (after Kumagai and Oba) uses a static permittivity of 21 to 41 by axis.", "Only the nearest neighbours are listed, so longer bonds may be left out.", "In our tests on nine oxides of Zn, Cd or main-group metals, DD-RSH-CAM's gap was always wider than the measured one, by 0.7 eV on average. So this gap may be too wide, and levels may lie nearer one edge or both than is given.", "The remaining notes are on the crystal's structure and ground state.", "With spin–orbit coupling a gap in r²SCAN is usually too narrow, so it needn't be nearer the real one than the gap without."], "caution": "The crystal's structure or ground state is in some doubt; see the notes after the results.", "values": {"host_band_gap_eV": 4.88, "stable_charges": [1, -1], "transition_levels": [{"charges": "+1/-1", "above_valence_band_eV": 2.86, "below_conduction_band_eV": 2.02}]}, "structure": {"cell": {"a": 15.722, "b": 5.519, "c": 5.401}, "sites": [["Bi", "8b", 0.1684, 0.2193, 0], ["Ge", "4a", 0, 0.3138, 0.4578], ["O", "4a", 0, 0.4163, 0.7719], ["O", "8b", 0.0959, 0.1682, 0.4065], ["O", "8b", 0.2481, 0.0146, 0.7236]], "relaxed_in": "r²SCAN", "starting_structure": "a calculated one from the Materials Project"}, "ground_state": {"method": "r²SCAN", "program": "our DFT code", "energy_above_hull_meV_per_atom": 9, "magnetic_order": "none"}, "notes_on_the_results": {"notes": ["VASP then relaxed the perfect cell and three of the defect's structures in DD-RSH-CAM, on the same lattice. The perfect cell's atoms moved by up to 0.16 Å, which gained 0.89 eV, and the defect's structures were given the same moves beforehand. The valence-band top is the perfect cell's highest level, moved by r²SCAN's step from its k-point to the true top. The gap of 4.88 eV is DD-RSH-CAM's by our DFT code on r²SCAN's structure, plus the 0.22 eV by which relaxing widened it at the cell's k-point. These values leave out spin–orbit coupling, which narrows the ground state's gap by 0.27 eV. DD-RSH-CAM's share of exact exchange falls from 100% at short range to 21% at long range, which is the inverse of the crystal's electronic permittivity, and is half way between at 0.4 Å.", "With r²SCAN, VASP also relaxed the states that are stable or nearly so in a larger supercell, of 144 atoms whose images lie 12.6 Å apart, and corrected them likewise. That changed their energies by −0.02 eV at +1, 0.00 eV at 0 and +0.02 eV at −1. DD-RSH-CAM wasn't run in that cell, and its energies at those charges are given the same changes.", "As the Fermi level rises through the gap, the defect's charge goes from +1 to −1. (+1/−1) lies 2.86 eV above the valence-band top and 2.02 eV below the conduction-band bottom. It takes more than one electron at once (negative U), and there the charge 0 lies 0.52 eV higher.", "Counting from the valence-band top, the study from r²SCAN's energies, in HSE06's gap of 3.8 eV, has (+1/−1) at 2.02 eV. That puts (+1/−1) 1.74 eV below HSE06's conduction-band bottom.", "At a charge of +1, it has 4 O at 1.82 to 1.88 Å, where Ge had 4 O at 1.70 to 1.76 Å. At a charge of −1, it has 3 O at 1.90 to 1.93 Å, where Ge had 4 O at 1.70 to 1.76 Å (of which 1 O is now 3.07 Å away), and one O atom has moved 1.6 Å away from the defect's site.", "The defect's own relaxation in DD-RSH-CAM gained 0.05 eV at +1, 0.07 eV at 0 and 0.29 eV at −1.", "The remaining notes are on the crystal's structure and ground state.", "Learned potentials relaxed some other structures of this formula and put them higher, and DFT didn't calculate them, so one may still be lower.", "Without spin–orbit coupling, a wide gap in r²SCAN of an oxide of Bi is typically within about 10% of the measured edge of absorption."]}, "run_times": {"this_property": ["Our DFT code, r²SCAN DFPT permittivity and Born charges with their ground state (16 atoms, 36 k-points, further k-points of its own for the field's response): 16 s on 16 vCPUs (AMD EPYC).", "Our DFT code, RPA@r²SCAN dielectric matrix at one q-point with its ground state (16 atoms, 4 k-points, 978 empty bands, 150 eV screening cutoff): 23 s on 16 vCPUs (AMD EPYC).", "Our DFT code, DD-RSH-CAM single point (16 atoms, 24 k-points): 42 s on 16 vCPUs (AMD EPYC).", "Our DFT code, DD-RSH-CAM's screened stand-in single point with band energies (16 atoms, 24 k-points, bands at 2 k-points): 55 s on 16 vCPUs (AMD EPYC).", "Our DFT code, r²SCAN single point (16 atoms, 36 k-points): 23 s on 4 vCPUs (Intel Xeon).", "Our DFT code, HSE06 single point with band energies (16 atoms, 24 k-points, bands at 2 k-points): 41 s on 16 vCPUs (AMD EPYC).", "Our DFT code, r²SCAN single point with band energies (16 atoms, 100 k-points, bands at 4 k-points): 21 s on 4 vCPUs (AMD EPYC).", "Our DFT code, r²SCAN DFPT Γ-point phonons, permittivity and Born charges with their ground state (16 atoms, 36 k-points, further k-points of its own for the field's response): 37 s on 16 vCPUs (AMD EPYC).", "Our DFT code, r²SCAN DFPT Γ-point phonons with their ground state (16 atoms, 200 k-points): 93 s on 16 vCPUs (AMD EPYC).", "pydefect, finite-size charge corrections, 15 runs: 2 to 3 s each on 4 vCPUs (AMD EPYC), summing to 32 s.", "Its runs, timed or not, include those on the perfect crystal, and the semilocal search for the defect's structures."]}}